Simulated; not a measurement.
{"formula": "NaYTe4O10", "space_group": "P4_2/nbc", "property": "an insulator's band gap by Slater's half-occupation idea, a semilocal stand-in for GW", "method": {"name": "the DFT-1/2 method, starting from the crystal as relaxed in r²SCAN", "program": "VASP 6.6.1; Quantum ESPRESSO 7.5 for the free atoms' tabulated potentials", "run_in": "PBEsol-1/2", "in_general": "Ferreira, Marques and Teles's method (2008) adds to PBEsol the change in an atom's potential on losing half an electron, cut off to give the widest gap. It is self-consistent, without spin–orbit coupling. Against Tran and Blaha's measured gaps (2017), ours average 0.3 eV too wide for 32 semiconductors (at worst 1.0), and too narrow for five wide-gap oxides (0.5), seven wide-gap halides (1.0), and copper(I) oxide and halides (0.9). Quantum ESPRESSO's atomic code gives that change in the potential, and VASP the levels. Our own scripts trim the change, add it to the PAW data, choose the shells and radii, and find the band edges.", "caveats": ["Its base functional and its rule for d shells were kept here partly because the alternatives overshot measured gaps further, and this crystal may have been among those compared."]}, "caution": "Some of these results are doubtful; see the notes after them.", "values": {"band_gap_in_PBEsol-1/2_in_eV": 4.58, "excess_of_the_least_direct_gap_over_the_band_gap_in_PBEsol-1/2_in_eV": 0}, "structure": {"origin_choice": 2, "cell": {"a": 8.987, "c": 13.429}, "sites": [["Na", "4c", 0.25, 0.25, 0.25], ["Y", "4a", 0.25, 0.25, 0], ["Te", "16k", 0.0343, 0.5574, 0.1208], ["O", "8j", 0.5473, 0.5473, 0.25], ["O", "16k", 0.0299, 0.1245, 0.9477], ["O", "16k", 0.0936, 0.1695, 0.3716]], "relaxed_in": "r²SCAN", "starting_structure": "a measured one from the Crystallography Open Database"}, "notes_on_the_results": {"notes": ["Band gap in PBEsol-1/2, by VASP, on the structure that r²SCAN gave: 4.58 eV, direct, at Γ.", "In plain PBEsol, the valence top's projection on the atoms' orbitals is 78% O p and 12% Te p. Half an electron was taken from O 2p.", "The radius was scanned on a coarser k-mesh, where plain PBEsol gives a gap of 3.19 eV. With O 2p's potential cut off at 1.06, 1.24 and 1.45 Å, the gap is 4.32, 4.56 and 4.51 eV, so 1.30 Å was taken, at the peak of a curve through those.", "With the correction, Te 5s holds 17% of the top on that mesh, short of the quarter from which a shell is corrected. Correcting it too would give 4.70 eV there, in place of 4.58. That threshold is only a convention, and a like crystal may fall on its other side.", "With the correction, the projection is 65% O p, 17% Te s and 16% Te p at the valence top, and 71% Te p and 15% O s at the conduction bottom.", "Band gap in r²SCAN itself, by our DFT code in the ground state: 3.74 eV, direct, at Γ."]}, "run_times": {"this_calculation": ["VASP, PBEsol-1/2 ground state and band-edge search, with the coarser runs that choose the correction (64 atoms, 8 k-points): 2.7 h on 16 vCPUs (AMD EPYC)."]}}